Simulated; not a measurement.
{"series": "an adatom's exchange into the top layer, as the crystal changes (dopant: Si; its sublattice: cation sites; face: (11-20); cover: none)", "what_changes": "the crystal", "about": "These values are gathered from the members' own records, and the series may have further members that aren't given here. A pair of members is compared in the methods that have both. The methods disagree on it if two put it in opposite orders, each by more than any stated margin, and it's otherwise too close to tell if one is within that margin. Signs are counted likewise. A percentage is null where the mean size is within the margin. Agreement between methods doesn't show that they're right.", "quantities": [{"quantity": "the barrier from the lowest earlier minimum on the surface to the saddle, in eV", "methods_and_checks": ["Plane-wave PAW DFT on slabs in the DFT code, with no zero-point terms. A learned potential proposed the structures, r²SCAN+rVV10 converged them, and any other method is a single point on those. This sort of step hasn't been checked against measurements. Where 17 of our saddles' energies from the gas were set against experiments, mostly for small molecules on silicon and metals, r²SCAN+rVV10 was off by 0.38 eV on average (70% of their mean size), and too low in 16. On the same structures the error was 0.30 eV (55%) in rev-vdW-DF2, 0.28 eV (51%) in RPBE. RPBE has no dispersion term, so can put a state that dispersion binds, as it does a large adsorbed molecule, far too high. The methods' agreement is therefore also counted without it."], "members": [{"member": "AlN", "note": "Its own record lists a doubt. The program warned of one of its states in rev-vdW-DF2 and RPBE.", "r²SCAN+rVV10": 1.58, "HSE06-D3(BJ)": 1.7, "rev-vdW-DF2": 1.63, "RPBE": 1.58}, {"member": "GaN", "note": "Its own record lists a doubt. ", "r²SCAN+rVV10": 0.9, "HSE06-D3(BJ)": 0.91, "rev-vdW-DF2": 0.88, "RPBE": 0.86}, {"member": "InN", "r²SCAN+rVV10": 0.08, "HSE06-D3(BJ)": 0.05, "rev-vdW-DF2": 0.07, "RPBE": 0.04}], "agreement": {"margin": 0.03, "all methods but RPBE": {"on_each_member's_sign": {"agree": 3, "disagree": 0}, "on_each_pair's_order": {"agree": 3, "disagree": 0}}, "all methods": {"on_each_member's_sign": {"agree": 3, "disagree": 0}, "on_each_pair's_order": {"agree": 3, "disagree": 0}}, "HSE06-D3(BJ) against r²SCAN+rVV10": {"on_each_member's_sign": {"agree": 3, "disagree": 0}, "on_each_pair's_order": {"agree": 3, "disagree": 0}, "mean_difference": 0.0333, "mean_absolute_difference_as_percent_of_the_mean_size": 6.2, "mean_absolute_difference_in_changes_between_members_as_percent_of_their_mean_size": 10.0}, "rev-vdW-DF2 against r²SCAN+rVV10": {"on_each_member's_sign": {"agree": 3, "disagree": 0}, "on_each_pair's_order": {"agree": 3, "disagree": 0}, "mean_difference": 0.00667, "mean_absolute_difference_as_percent_of_the_mean_size": 3.1, "mean_absolute_difference_in_changes_between_members_as_percent_of_their_mean_size": 4.7}, "RPBE against r²SCAN+rVV10": {"on_each_member's_sign": {"agree": 3, "disagree": 0}, "on_each_pair's_order": {"agree": 3, "disagree": 0}, "mean_difference": -0.0267, "mean_absolute_difference_as_percent_of_the_mean_size": 3.1, "mean_absolute_difference_in_changes_between_members_as_percent_of_their_mean_size": 2.7}}}, {"quantity": "the largest rise on the whole way from the reactants to the products, any desorption included, in eV", "methods_and_checks": ["Plane-wave PAW DFT on slabs in the DFT code, with no zero-point terms. A learned potential proposed the structures, r²SCAN+rVV10 converged them, and any other method is a single point on those. This sort of step hasn't been checked against measurements. Where 17 of our saddles' energies from the gas were set against experiments, mostly for small molecules on silicon and metals, r²SCAN+rVV10 was off by 0.38 eV on average (70% of their mean size), and too low in 16. On the same structures the error was 0.30 eV (55%) in rev-vdW-DF2, 0.28 eV (51%) in RPBE. RPBE has no dispersion term, so can put a state that dispersion binds, as it does a large adsorbed molecule, far too high. The methods' agreement is therefore also counted without it."], "members": [{"member": "AlN", "note": "Its own record lists a doubt. The program warned of one of its states in rev-vdW-DF2 and RPBE.", "r²SCAN+rVV10": 1.58, "HSE06-D3(BJ)": 1.7, "rev-vdW-DF2": 1.63, "RPBE": 1.58}, {"member": "GaN", "note": "Its own record lists a doubt. ", "r²SCAN+rVV10": 0.9, "HSE06-D3(BJ)": 0.91, "rev-vdW-DF2": 0.88, "RPBE": 0.86}, {"member": "InN", "r²SCAN+rVV10": 0.08, "HSE06-D3(BJ)": 0.05, "rev-vdW-DF2": 0.07, "RPBE": 0.04}], "agreement": {"margin": 0.03, "all methods but RPBE": {"on_each_member's_sign": {"agree": 3, "disagree": 0}, "on_each_pair's_order": {"agree": 3, "disagree": 0}}, "all methods": {"on_each_member's_sign": {"agree": 3, "disagree": 0}, "on_each_pair's_order": {"agree": 3, "disagree": 0}}, "HSE06-D3(BJ) against r²SCAN+rVV10": {"on_each_member's_sign": {"agree": 3, "disagree": 0}, "on_each_pair's_order": {"agree": 3, "disagree": 0}, "mean_difference": 0.0333, "mean_absolute_difference_as_percent_of_the_mean_size": 6.2, "mean_absolute_difference_in_changes_between_members_as_percent_of_their_mean_size": 10.0}, "rev-vdW-DF2 against r²SCAN+rVV10": {"on_each_member's_sign": {"agree": 3, "disagree": 0}, "on_each_pair's_order": {"agree": 3, "disagree": 0}, "mean_difference": 0.00667, "mean_absolute_difference_as_percent_of_the_mean_size": 3.1, "mean_absolute_difference_in_changes_between_members_as_percent_of_their_mean_size": 4.7}, "RPBE against r²SCAN+rVV10": {"on_each_member's_sign": {"agree": 3, "disagree": 0}, "on_each_pair's_order": {"agree": 3, "disagree": 0}, "mean_difference": -0.0267, "mean_absolute_difference_as_percent_of_the_mean_size": 3.1, "mean_absolute_difference_in_changes_between_members_as_percent_of_their_mean_size": 2.7}}}, {"quantity": "the reaction energy, in eV", "methods_and_checks": ["Plane-wave PAW DFT on slabs in the DFT code, with no zero-point terms. A learned potential proposed the structures, r²SCAN+rVV10 converged them, and any other method is a single point on those. This sort of step hasn't been checked against measurements. Where 17 of our saddles' energies from the gas were set against experiments, mostly for small molecules on silicon and metals, r²SCAN+rVV10 was off by 0.38 eV on average (70% of their mean size), and too low in 16. On the same structures the error was 0.30 eV (55%) in rev-vdW-DF2, 0.28 eV (51%) in RPBE. RPBE has no dispersion term, so can put a state that dispersion binds, as it does a large adsorbed molecule, far too high. The methods' agreement is therefore also counted without it."], "members": [{"member": "AlN", "note": "Its own record lists a doubt. ", "r²SCAN+rVV10": -0.38, "HSE06-D3(BJ)": -0.46, "rev-vdW-DF2": -0.38, "RPBE": -0.36}, {"member": "GaN", "note": "Its own record lists a doubt. ", "r²SCAN+rVV10": -2.15, "HSE06-D3(BJ)": -2.2, "rev-vdW-DF2": -2.11, "RPBE": -2.08}, {"member": "InN", "r²SCAN+rVV10": -3.18, "HSE06-D3(BJ)": -3.27, "rev-vdW-DF2": -2.97, "RPBE": -2.97}], "agreement": {"margin": 0.03, "all methods but RPBE": {"on_each_member's_sign": {"agree": 3, "disagree": 0}, "on_each_pair's_order": {"agree": 3, "disagree": 0}}, "all methods": {"on_each_member's_sign": {"agree": 3, "disagree": 0}, "on_each_pair's_order": {"agree": 3, "disagree": 0}}, "HSE06-D3(BJ) against r²SCAN+rVV10": {"on_each_member's_sign": {"agree": 3, "disagree": 0}, "on_each_pair's_order": {"agree": 3, "disagree": 0}, "mean_difference": -0.0733, "mean_absolute_difference_as_percent_of_the_mean_size": 3.9, "mean_absolute_difference_in_changes_between_members_as_percent_of_their_mean_size": 1.4}, "rev-vdW-DF2 against r²SCAN+rVV10": {"on_each_member's_sign": {"agree": 3, "disagree": 0}, "on_each_pair's_order": {"agree": 3, "disagree": 0}, "mean_difference": 0.0833, "mean_absolute_difference_as_percent_of_the_mean_size": 4.4, "mean_absolute_difference_in_changes_between_members_as_percent_of_their_mean_size": 7.5}, "RPBE against r²SCAN+rVV10": {"on_each_member's_sign": {"agree": 3, "disagree": 0}, "on_each_pair's_order": {"agree": 3, "disagree": 0}, "mean_difference": 0.1, "mean_absolute_difference_as_percent_of_the_mean_size": 5.3, "mean_absolute_difference_in_changes_between_members_as_percent_of_their_mean_size": 6.8}}}]}